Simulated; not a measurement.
{"formula": "BaMgRhIn3", "space_group": "Pmma", "property": "electric field gradients and quadrupole couplings", "method": {"name": "r²SCAN", "program": "dft", "known_error": "In our tests on 74 crystals, 83 quadrupole couplings of various elements lay typically 10% from the measured ones, and within 25% four times in five, though small ones can be far off."}, "notes": ["The gradients are for atoms at rest. Vzz is the tensor's principal value of largest size. A coupling is the size of eQVzz/h, for the isotope's tabulated quadrupole moment Q (Stone, IAEA, INDC(NDS)-0833, 2021). A site's number counts its element's sites in the structure's order.", "Spin–orbit coupling is left out, which can move the gradients at and beside In. In our tests it moved some heavy elements' by next to nothing, and Bi's in Bi₂Se₃ by over half."], "caution": "Some of these results are doubtful; see the notes after them.", "values": {"sites": {"Ba": {"Vzz_1e21_V_per_m2": -6.05, "asymmetry": 0.3, "isotope": "137Ba", "quadrupole_coupling_size_MHz": 34.5, "highest_NQR_line_MHz": 17.5}, "Mg": {"Vzz_1e21_V_per_m2": -3.34, "asymmetry": 0.21, "isotope": "25Mg", "quadrupole_coupling_size_MHz": 16.1, "highest_NQR_line_MHz": 4.78}, "Rh": {"Vzz_1e21_V_per_m2": -2.69, "asymmetry": 0.14}, "In1": {"Vzz_1e21_V_per_m2": 7.4, "asymmetry": 0.75, "Vzz_axis": "along a", "isotope": "115In", "quadrupole_coupling_size_MHz": 138, "highest_NQR_line_MHz": 21.9}, "In2": {"Vzz_1e21_V_per_m2": -10.2, "asymmetry": 0.81, "Vzz_axis": "along b", "isotope": "115In", "quadrupole_coupling_size_MHz": 190, "highest_NQR_line_MHz": 30.0}}}, "structure": {"cell": {"a": 8.594, "b": 4.379, "c": 8.027}, "sites": [["Ba", "2e", 0.25, 0, 0.4048], ["Mg", "2a", 0, 0, 0], ["Rh", "2e", 0.25, 0, 0.8183], ["In", "2f", 0.25, 0.5, 0.0538], ["In", "4j", 0.0656, 0.5, 0.7224]], "relaxed_in": "r²SCAN", "starting_structure": "a calculated one, made by putting other elements into a structure from the Materials Project or the Crystallography Open Database and relaxing it with the learned potential PET-OMat"}, "ground_state": {"method": "r²SCAN", "program": "dft", "energy_above_hull_meV_per_atom": 42, "magnetic_order": "none"}, "notes_on_the_results": {"notes": ["By Löwdin's projections, In1's p orbital along the axis of Vzz holds 0.76 electrons, and the two across it 0.81 each on average; In2's p orbital along the axis of Vzz holds 0.83 electrons, and the two across it 0.67 each on average. These counts move charge from anions to cations, so they compare only between sites with like neighbours, and to about 0.03 electron. In our tests an imbalance of under 0.2 electron followed the gradient poorly.", "At Ba, Mg and Rh, a coarser mesh of k-points may change the gradient by up to a quarter, or by 0.04 × 10²¹ V/m² where it is small.", "Where the asymmetry is near 1, Vzz's sign and axis say little."]}, "run_times": {"this_property": ["r²SCAN single point with electric field gradients, 2 runs (12 atoms): 10 s (300 k-points) and 18 s (648 k-points) on 16 vCPUs (AMD EPYC).", "r²SCAN single point (12 atoms, 300 k-points): 15 s on 16 vCPUs (AMD EPYC).", "Together these used 11 vCPU-minutes."]}}